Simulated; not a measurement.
{"formula": "CdInAsS", "space_group": "R3m", "property": "point defect", "of": {"defect": "C on As's site"}, "method": {"name": "r²SCAN+rVV10 supercell at one k-point, searched from several starting structures in PBEsol, corrected for its size, and set against HSE06's band edges", "program": "VASP 6.6.1, with our DFT code for the band edges and the permittivity, and pydefect 0.10.1 for the correction", "known_error": "Twenty-four acceptors' levels were 0.26 eV from measured ones on average, and mostly too deep; formation energies were 0.5 eV off for Schottky and Frenkel pairs, nearly all in halides, and a like calculation of neutral oxygen vacancies was 0.8 eV off."}, "notes": ["Charges from +1 to −1 were calculated, in a supercell of 48 atoms whose images lie 11.2 Å apart. There, at one mean-value k-point, away from Γ, VASP relaxed ten defect structures with PBEsol, and then, with r²SCAN+rVV10, the best at each charge that the defect held. A relaxation stops, often at its first step in the second functional, once it is predicted to gain under 4 meV more in the first or 8 meV in the second, and that gain is counted. One that runs out of steps may have up to 50 meV left. The size correction (after Kumagai and Oba) uses a static permittivity of 11.4 to 12.4 by axis.", "Only the nearest neighbours are listed, so longer bonds may be left out."], "caution": "Some of these results are doubtful; see the notes after them.", "structure": {"cell": {"a": 4.232, "c": 20.628}, "sites": [["Cd", "3a", 0, 0, 0], ["In", "3a", 0, 0, 0.4981], ["As", "3a", 0, 0, 0.8733], ["S", "3a", 0, 0, 0.3753]], "relaxed_in": "r²SCAN+rVV10", "starting_structure": "a calculated one, made by putting other elements into a structure from the Materials Project or the Crystallography Open Database and relaxing it with the learned potential PET-OMat"}, "values": {"host_band_gap_eV": 0.91, "stable_charges": [0, -1], "transition_levels": [{"charges": "0/-1", "above_valence_band_eV": 0.04, "below_conduction_band_eV": 0.88, "kind": "shallow acceptor"}], "formation_energy_with_fermi_level_at_valence_band_top_eV": {"0": 3.05, "-1": 3.08}, "formation_energy_with_fermi_level_in_mid_gap_eV": 2.63, "growth_for_these_energies": {"favours_the_defect": "most", "chemical_potentials_from_elements_at_0_K_eV": {"C": 0.0, "As": -0.72}, "in_equilibrium_with": ["the phases into which the crystal would decompose, in its place", "elemental C", "elemental In", "solid InAs from the Materials Project"]}}, "ground_state": {"method": "r²SCAN+rVV10", "program": "our DFT code", "energy_above_hull_meV_per_atom": 20, "magnetic_order": "none"}, "notes_on_the_results": {"notes": ["Aligned by the mean electrostatic potential, HSE06's valence-band top lies 0.19 eV below r²SCAN+rVV10's, and its conduction-band bottom 0.20 eV above r²SCAN+rVV10's, whose gap is 0.53 eV with the supercell's settings. Unless it is said below, a deep level stays put while those edges move, so its depth changes by that edge's shift.", "The level (0/−1) is shallow: no deeper state of its hole was found by a search that began in PBEsol, and a hydrogen-like model with a calculated band mass of 0.38 free-electron masses binds it by roughly 0.036 eV.", "At a charge of −1, it has 3 In at 2.20 Å and 1 Cd at 2.23 Å, where As had 3 In at 2.59 Å and 1 Cd at 2.61 Å.", "These energies put the crystal 20 meV per atom above its competing phases of other formulas, which is within the functional's error, so it is taken as level with them, which narrows the chemical potentials' range or fixes them.", "With the Fermi level at the valence-band top, the formation energy is 4.77 eV at a charge of +1. By these runs that charge is never stable, and in a larger cell the defect may not keep it.", "The remaining notes are on the crystal's structure and ground state.", "At its size, the gap in r²SCAN+rVV10 is typically 20 to 40% too narrow, by our tests, and can be under half the real one."]}, "run_times": {"this_property": ["Our DFT code, r²SCAN single point, 2 runs (4 atoms): 3 s (108 k-points) and 4 s (392 k-points) on 4 vCPUs.", "Our DFT code, r²SCAN single point with band energies, 4 runs (4 atoms, 242 k-points): from 5 s (bands at 19 k-points) to 9 s (bands at 150 k-points) on 4 vCPUs (Intel Xeon), summing to 28 s.", "Our DFT code, HSE06 single point with band energies (4 atoms, 196 k-points, bands at 1 k-point): 35 s on 16 vCPUs (AMD EPYC).", "Our DFT code, r²SCAN single point with band energies (4 atoms, 196 k-points, bands at 4 k-points): 7 s on 4 vCPUs (AMD EPYC).", "Our DFT code, r²SCAN DFPT Γ-point phonons, permittivity and Born charges with their ground state (4 atoms, 392 k-points, further k-points of its own for the field's response): 40 s on 16 vCPUs (AMD EPYC).", "pydefect, finite-size charge corrections, 9 runs: 2 to 3 s each on 4 vCPUs (AMD EPYC), summing to 19 s.", "Its runs, timed or not, include those on the perfect crystal, and any on an element, but not those behind its hull of competing phases."]}}